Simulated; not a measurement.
{"material": "amorphous P₁₅Te₅₀S₃₅", "nominal_atomic_percent": {"P": 15.0, "S": 35.0, "Te": 50.0}, "how_its_cells_were_made": "A learned potential (a NEP) cooled 6 melts of about 100 atoms (starting temperature 1200 K) at 0.7 K/ps, under 0.3 GPa, and another, PET-MAD, annealed them. VASP, in r²SCAN+rVV10 without spin, then relaxed each glass's atoms and volume at 0 K. The melts were cooled under a load, which was chosen to bring six trial glasses near their measured densities. So fast a quench leaves more disorder than a real glass has, and the composition may really crystallise or unmix.", "cell": "Number 4 of 6. One cell's values scatter about the glass's.", "atoms_in_the_cell": {"P": 16, "S": 36, "Te": 52}, "structure": {"method": "A learned potential's quench, last relaxed in r²SCAN+rVV10 by our DFT code.", "cubic_cell_side_angstrom": 14.86, "positions_angstrom": {"P": [[4.88, 0.98, 14.65], [11.63, 0.16, 0.82], [7.19, 7.23, 2.99], [9.31, 0.55, 4.57], [7.65, 5.32, 7.88], [6.82, 5.14, 1.01], [0.38, 0.59, 8.54], [1.96, 2.96, 9.9], [10.42, 3.43, 7.19], [0.97, 12.43, 3.01], [11.98, 0.44, 12.4], [4.94, 4.25, 8.89], [13.16, 0.11, 9.3], [1.4, 13.46, 6.15], [11.2, 2.87, 5.11], [6.43, 3.07, 10.15]], "S": [[12.69, 1.53, 2.05], [12.19, 4.39, 7.83], [6.1, 4.12, 7.09], [11.32, 0.75, 5.37], [1.74, 4.91, 10.5], [0.2, 0.34, 6.43], [10.81, 13.71, 11.64], [7.82, 3.42, 0.71], [5.31, 5.38, 14.61], [7.24, 7.19, 8.05], [3.57, 14.25, 0.17], [0.24, 2.69, 8.66], [8.27, 0.59, 6.46], [6.3, 5.29, 3.07], [9.22, 5.07, 6.51], [2.71, 13.14, 7.56], [6.57, 1.19, 9.42], [14.06, 12.46, 4.2], [13.89, 0.13, 11.31], [1.94, 10.69, 3.02], [2.17, 13.81, 4.22], [6.11, 0.26, 1.4], [8.17, 4.28, 9.66], [0.43, 13.24, 1.31], [11.52, 13.5, 2.13], [12.98, 14.43, 14.12], [6.15, 3.34, 12.07], [12.97, 13.06, 8.57], [9.39, 2.66, 4.02], [0.1, 11.81, 5.92], [11.64, 1.3, 9.07], [5.85, 8.71, 3.06], [8.61, 7.23, 4.36], [8.02, 6.89, 1.01], [3.48, 2.87, 8.29], [10.0, 0.9, 0.02]], "Te": [[11.43, 8.21, 7.59], [10.74, 12.34, 5.52], [4.32, 10.1, 9.3], [13.54, 3.14, 0.45], [1.13, 5.81, 14.52], [6.95, 10.31, 5.82], [13.43, 5.86, 12.62], [5.29, 9.47, 12.34], [4.64, 1.32, 5.15], [1.37, 3.18, 4.13], [7.99, 10.58, 12.7], [5.18, 13.0, 11.44], [14.25, 11.51, 11.56], [12.33, 6.97, 0.18], [10.36, 12.78, 8.22], [0.72, 5.77, 3.37], [3.45, 0.27, 11.21], [12.05, 9.75, 11.85], [3.58, 7.32, 6.15], [3.45, 10.07, 6.57], [9.02, 12.44, 1.48], [10.96, 5.53, 11.3], [12.45, 6.07, 5.99], [1.81, 14.42, 13.33], [6.29, 2.0, 3.08], [10.52, 9.98, 1.19], [9.76, 10.22, 9.7], [0.63, 6.98, 6.29], [1.32, 1.72, 1.75], [3.51, 3.13, 0.83], [9.59, 9.85, 4.95], [11.03, 4.5, 0.66], [6.32, 14.14, 5.98], [13.39, 10.14, 0.77], [13.3, 7.64, 9.56], [2.5, 3.97, 13.06], [3.18, 7.79, 0.07], [1.46, 9.83, 12.0], [9.27, 7.96, 11.83], [9.26, 4.34, 13.34], [0.6, 8.92, 8.42], [7.21, 14.2, 12.85], [14.18, 8.92, 3.19], [3.16, 7.2, 3.23], [10.77, 11.6, 13.66], [3.39, 7.52, 9.81], [5.69, 6.94, 11.38], [7.54, 11.54, 8.21], [7.12, 10.54, 0.52], [8.7, 0.22, 10.68], [1.76, 10.19, 14.78], [11.75, 7.65, 3.27]]}}, "density": {"method": "The volume that VASP's r²SCAN+rVV10 gave after the learned potential's quench.", "known_error": "It was about 4% under the measured density in 32 chalcogenide glasses and films.", "g_per_cm3": 4.19}, "thermal_conductivity": {"method": "Calculated by the harmonic theory of Allen and Feldman, in r²SCAN+rVV10 without spin, by our plane-wave PAW DFT code. That relaxed the cell's atoms again at its volume, to 0.003 eV/Å, and found its force constants by perturbation theory, at 300 eV and Γ. They were interpolated to 4×4×4 wavevectors. The long-ranged forces of the Born charges are left out in this cell, where the filled and empty levels at that k-point, which may be a defect's, lie within 0.5 eV, and the levels there are smeared by 0.05 eV. A mode's diffusivity sums its couplings to the others by the heat flux, and we gave that sum's delta function a Gaussian's standard deviation of 0.4 meV, which is four spacings of the lower half of the modes. The modes have Bose–Einstein statistics, and the structure is frozen at every temperature. Anharmonicity, the long free paths of sound waves, any electrons' heat and a film's interfaces are left out.", "known_error": "It usually reads low, and it failed its check on changes. For about 35 chalcogenide glasses and films at room temperature, it gave a median of about 0.75 of the measured value, and 0.6 to 1.15 for eight in ten. Most bulk selenides read about 0.7, as did Ge₂Sb₂Te₅, the best-measured film, while one laboratory's films and two Te-rich glasses mostly read high. It followed the changes among bulk Ge–Ga–Se glasses, but among like tellurides it did worse than assuming none. Other temperatures are unchecked, and many such glasses soften or crystallise below 600 K.", "at_300_k_w_per_m_k": 0.134, "along_x_y_and_z_at_300_k_w_per_m_k": [0.144, 0.12, 0.137], "by_temperature_w_per_m_k": {"100 K": 0.122, "150 K": 0.129, "200 K": 0.132, "250 K": 0.133, "300 K": 0.134, "400 K": 0.135, "500 K": 0.135, "600 K": 0.136}}, "run_times": ["r²SCAN+rVV10 relaxation, perturbation theory and Allen–Feldman sums in our DFT code (104 atoms): 903 s on 16 vCPUs (AMD EPYC)."]}